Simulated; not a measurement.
{"formula": "Tl2Te3", "space_group": "Cc", "property": "Bader charges", "method": {"name": "r²SCAN+rVV10, with Bader's analysis of the density", "program": "our DFT code", "known_error": "In our tests on over 100 crystals, our DFT code's and VASP's mean charges of an element differed by 0.01 e in the median, and by about 0.3 e at most, in perchlorates, where our DFT code's match a calculation with all the electrons."}, "notes": ["Sites are numbered by element in the order of the structure's list, and are given only where an element's atoms differ by 0.05 e or more.", "A Bader charge is not an oxidation state: in a salt it's usually smaller, and in an alloy it also counts how the atoms share the space.", "Our own script averages the atoms' charges, and gives any maximum of the density on a bond between two like atoms of a non-metal or metalloid to those atoms.", "The values leave out spin–orbit coupling.", "The remaining notes are on the crystal's structure and ground state.", "Without spin–orbit coupling, a narrow gap in r²SCAN+rVV10 of a compound of Sb, Te, Hg or Tl can be too wide as well as too narrow.", "With spin–orbit coupling a gap in r²SCAN+rVV10 is usually too narrow, so it needn't be nearer the real one than the gap without."], "values": {"mean_charges_e": {"Tl": 0.46, "Te": -0.3}, "charges_of_unlike_sites_e": {"Te1": -0.29, "Te2": -0.35, "Te3": -0.27}, "mean_basin_volumes_Å3": {"Tl": 31.7, "Te": 37.1}}, "structure": {"cell": {"a": 12.005, "b": 6.732, "c": 10.298, "beta": 123}, "sites": [["Tl", "4a", 0, 0.0127, 0], ["Tl", "4a", 0.0747, 0.4112, 0.7403], ["Te", "4a", 0.266, 0.2326, 0.5206], ["Te", "4a", 0.2852, 0.3537, 0.1375], ["Te", "4a", 0.3308, 0.0511, 0.8013]], "relaxed_in": "r²SCAN+rVV10", "starting_structure": "a calculated one from the Materials Project"}, "ground_state": {"method": "r²SCAN+rVV10", "program": "our DFT code", "energy_above_hull_meV_per_atom": 43, "magnetic_order": "none"}, "notes_on_the_results": {"notes": ["The remaining notes are on the crystal's structure and ground state.", "The crystal lies 43 meV per atom above another structure of this formula, one from the Materials Project in space group C2/c."]}, "run_times": {"this_property": ["Our DFT code, r²SCAN+rVV10 single point with Bader charges (10 atoms, 108 k-points): 25 s on 16 vCPUs (AMD EPYC)."]}}